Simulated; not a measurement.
{"formula": "Rh", "space_group": "Fm-3m", "property": "the elastic constants, and the bulk, shear and Young's moduli", "method": {"name": "small strains, starting from the crystal as relaxed in RPBE", "program": "our DFT code", "run_in": "RPBE", "as_run": ["Our DFT code strained the relaxed crystal, in RPBE."], "in_general": "The cell is strained slightly along each independent direction, its atoms are relaxed, and the elastic constants are read from the stresses, in the ground state's own method and magnetic order. The moduli are Hill's means for a dense polycrystal at 0 K. They say how a perfect crystal gives at first, and nothing of when it yields or breaks. Our DFT code, VASP or ABINIT gives the forces and stresses, and our own scripts fit the constants to them. Outside our DFT code they also relax the atoms, and they correct VASP's stress for its cutoff."}, "notes": ["Our DFT code strained the relaxed crystal, in RPBE."], "structure": {"cell": {"a": 3.853}, "sites": [["Rh", "4a", 0, 0, 0]], "relaxed_in": "RPBE", "starting_structure": "a measured one from the Crystallography Open Database"}, "values": {"bulk_modulus_in_GPa": 240, "shear_modulus_in_GPa": 144, "Young's_modulus_in_GPa": 359}, "notes_on_the_results": {"notes": ["Elastic constants in GPa (atoms relaxed under strains of about 2%): C₁₁ = 385, C₁₂ = 167, C₄₄ = 173.", "A polycrystal, by Hill's mean: bulk modulus 240 GPa, shear modulus 144 GPa, Young's modulus 359 GPa, Poisson's ratio 0.25."]}, "run_times": {"this_calculation": ["Our DFT code, RPBE relaxation in a fixed cell for the elastic constants, 2 runs (1 atom, 30×30×30 k-mesh, 1 step): 8 s each on 4 vCPUs (AMD EPYC)."]}}